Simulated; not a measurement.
{"formula": "Rb6AuI3Cl2", "space_group": "C2/m", "property": "Mössbauer parameters", "of": {"nucleus": "197Au"}, "method": {"name": "r²SCAN+rVV10", "program": "dft", "known_error": "Those of linear gold(I) were 11 to 38% too small, and those of square-planar gold(III) up to 1.9 mm/s off, most of all where the measured one is near zero."}, "notes": ["Spin–orbit coupling is left out, which can move the gradients at and beside Au and I. In our tests it moved some heavy elements' by next to nothing, and Bi's in Bi₂Se₃ by over half.", "The line was fitted to shifts from −1.47 to +2.45 mm/s, so one outside that range may be further off.", "The remaining notes are on the crystal's structure and ground state.", "In our tests on compounds of Rh, Ir, Pd, Pt or Au with oxygen or a halogen, the gap in r²SCAN+rVV10 was typically 30 to 50% narrower than HSE06's, which may itself be too wide.", "With spin–orbit coupling a gap in r²SCAN+rVV10 is usually too narrow, so it needn't be nearer the real one than the gap without."], "structure": {"cell": {"a": 21.471, "b": 4.922, "c": 9.872, "beta": 103.16}, "sites": [["Rb", "4i", 0.1646, 0, 0.1044], ["Rb", "4i", 0.173, 0, 0.5683], ["Rb", "4i", 0.491, 0, 0.7561], ["Au", "2a", 0, 0, 0], ["I", "2c", 0, 0, 0.5], ["I", "4i", 0.336, 0, 0.1663], ["Cl", "4i", 0.3315, 0, 0.6631]], "relaxed_in": "r²SCAN+rVV10", "starting_structure": "a calculated one from the Alexandria database"}, "values": {"sites": {"Au": {"isomer_shift_mm_per_s": null, "quadrupole_splitting_mm_per_s": -0.32, "Vzz_1e21_V_per_m2": -2.9, "asymmetry": 0.55, "Vzz_axis": "at 61° to its shortest bond (to Rb)"}}}, "ground_state": {"method": "r²SCAN+rVV10", "program": "dft", "energy_above_hull_meV_per_atom": 34, "magnetic_order": "none"}, "notes_on_the_results": {"notes": ["The parameters are for atoms at rest. Velocities are for the γ ray of 77.3 keV. The splitting has the sign of eQVzz, for the ground level's tabulated quadrupole moment Q of +547 mb (Stone, IAEA, INDC(NDS)-0833, 2021).", "At Au the isomer shift comes out as +8.73 mm/s.", "By Löwdin's projections in the DFT code, Au's d orbitals hold 9.96 electrons, and dxy + dx²−y² − (dxz + dyz)/2 − dz² is 0.00, with z along the axis of Vzz. These counts move charge from anions to cations, so they compare only between sites with like neighbours, and to about 0.03 electron. A positive imbalance makes Vzz more positive, but uneven p orbitals, which aren't counted, often outweigh it.", "The isomer shift is against a source in Pt, from the density at the nucleus by a straight line that is fitted to the measured shifts of 12 sites. It misses those by nearly a fifth of their range, so the shift isn't given as a value."]}, "run_times": {"this_property": ["r²SCAN+rVV10 single point with electric field gradients (12 atoms, 96 k-points): 30 s on 4 vCPUs (Intel Xeon).", "r²SCAN+rVV10 single point (12 atoms, 96 k-points): 41 s on 16 vCPUs (Intel Xeon).", "Together these used 13 vCPU-minutes."]}}